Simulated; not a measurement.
{"formula": "Mg2Ir5GaB2", "space_group": "P4/mbm", "property": "Seebeck coefficient against doping and temperature", "of": {"carriers": "electrons"}, "method": {"name": "Boltzmann equation at a constant relaxation time, on r²SCAN's bands with spin–orbit coupling", "program": "The DFT code and BoltzTraP2 26.3.1", "known_error": "In our tests on six undoped semimetals at 300 K, it had the wrong sign in four, and missed the measured coefficients by 9 to 177 μV/K. In later tests with the DFT code on ScAs and WSi₂, whose bands overlap by over 1 eV, it had the right signs, and missed their small coefficients by up to 7 μV/K. Our only test on a doped crystal whose bands overlap by over 0.1 eV in r²SCAN was Cu₃SbSe₄, which is really a semiconductor, and there it missed measured coefficients by up to 340 μV/K."}, "notes": ["Each mass is that of one parabolic band with as many electrons and the same conductivity or Seebeck coefficient. Those are of the electrons alone, and count the undoped crystal's own among them. The Seebeck mass is null where no such band was found.", "The values without an axis are for grains of all orientations side by side.", "While one sign of carrier conducts, the coefficient depends on how the relaxation time changes with energy, and not on its length. The second set of values has scattering in proportion to the density of states, which in doped crystals missed measurements by more, nearly always falling short, and sometimes had the wrong sign. Among undoped semimetals it had the measured sign in CoSi, NbP, NbAs, TaAs and ScAs, but on r²SCAN's bands not in Fe₂VAl.", "Doping only moves the Fermi level in the static crystal's bands, which is crude at 10²¹ per cm³. Phonon drag and polarons are left out, and whether the crystal can be so doped or so heated isn't calculated."], "caution": "Some of these results are doubtful; see the notes after them.", "values": {"seebeck_coefficient_microvolt_per_K": null}, "structure": {"cell": {"a": 9.399, "c": 2.926}, "sites": [["Mg", "4g", 0.1762, 0.6762, 0], ["Ir", "2c", 0, 0.5, 0.5], ["Ir", "8j", 0.0717, 0.2147, 0.5], ["Ga", "2a", 0, 0, 0], ["B", "4g", 0.3742, 0.8742, 0]], "relaxed_in": "r²SCAN", "starting_structure": "a calculated one from the Materials Project"}, "ground_state": {"method": "r²SCAN", "program": "dft", "energy_above_hull_meV_per_atom": 0, "magnetic_order": "none"}, "notes_on_the_results": {"notes": ["The interpolation puts a band edge 43 meV beyond every calculated level, which is more than our check allows. So the figures are only a guide, and aren't counted as this crystal's values.", "The undoped crystal's own electrons and holes change the coefficient by 10 μV/K or more up to 10²¹ per cm³ at 300 K, up to 10²¹ at 600 K and up to 10²¹ at 900 K, and the second set's often at heavier doping and lower temperature too. Those values, of which some even have their sign reversed, hang on the overlap, and on giving electrons and holes the same relaxation time. r²SCAN can close a real gap.", "The bands have an overlap of 1.81 eV, against an overlap of 1.90 eV without spin–orbit coupling. A narrow gap or an overlap can change much with the method, and these results with it.", "Within 0.3 eV of their bottom, the conduction bands have minima at a point near k = (0.4, 0.37, 0.14) (8 valleys), at a point near k = (0.5, 0.5, 0.15) (2 valleys, 0.05 eV higher) and at a point near k = (0.02, 0.02, 0.09) (2 valleys, 0.14 eV higher). Here k is in the reciprocal axes of the conventional cell. Valleys with a barrier of under 15 meV between them count as one.", "BoltzTraP2 interpolated the bands from 656 k-points that symmetry leaves distinct, and misses further points in and around the overlap by about 5 meV.", "If the real crystal has a gap, even HSE06 may leave it too narrow or closed, since the structure was relaxed without one, which can move the bonds that set it.", "The undoped values hang on the overlap, and the coefficient above all on the assumption that electrons and holes have the same relaxation time. At 300, 600 and 900 K the two sets disagree even in its sign, so the bands alone don't settle it.", "No doping that was calculated gives the coefficient the carriers' own sign, so they have no power factor."]}, "run_times": {"this_property": ["r²SCAN+SOC single point with band energies, 6 runs (20 atoms, 224 k-points): from 33 s (bands at 27 k-points) to 1.7 min (bands at 131 k-points) on 16 vCPUs (AMD EPYC), summing to 7.5 min.", "BoltzTraP2, band interpolation and Boltzmann transport (20 atoms, 28 bands, 656 irreducible k-points): 14 s on 4 vCPUs (AMD EPYC).", "BoltzTraP2, band interpolation and search for valleys (20 atoms, 28 bands, 656 irreducible k-points): 8 s on 4 vCPUs (AMD EPYC).", "Together these used 2.0 vCPU-hours."]}}